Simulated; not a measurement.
{"title": "Diffusion of Zn through IrSi, by Si vacancies", "series": ["Guests in IrSi, on the Si site", "Zn in silicides, on a non-metal's site"], "method": "Plane-wave PAW DFT in our DFT code, in a neutral periodic cell of the ideal crystal, of fixed size, at 0 K, with no zero-point energy or spin–orbit coupling. The learned potential PET-OMat-S 1.0 proposed starting structures, and gives none of the values. r²SCAN relaxed them with quicker settings: a 2×2×2 k-mesh, a smearing of 0.2 eV, coarser grids, larger cores for a host's late metals, and plane waves that fade out around 390 eV. r²SCAN's energies are single points at those structures, on a 6×6×5 mesh (interpolated from a coarser one) with that cutoff at 570 eV and a search for lower electronic and magnetic states, and are extrapolated from a smearing of 0.1 eV to none. PBEsol, RPBE and optB86b-vdW gave single points on the coarse mesh, with spin only where r²SCAN has moments and with those structures stretched to each one's own lattice, and take r²SCAN's correction for the mesh.", "search": "The potential found 31 forms and tried 98 paths between them. r²SCAN then made 20 relaxations, screened the saddles that could matter by single points, and made 14 climbing-image elastic bands, from bent starts. No saddle's vibrations were calculated. The search allows one vacancy, within 4.9 Å of the guest, and at most one host atom on a wrong site, so it leaves out clusters of vacancies. This is diffusion through the perfect lattice, while in a real film grain boundaries are often much faster.", "definitions": "The migration barrier is the highest saddle of the lowest path found on which the guest can travel without end, over the defect's lowest form. The pair has to travel as a whole, so the vacancy must also get round the guest, or leave it and come back. A binding energy is positive where the two attract. The activation energies are the highest saddle over the lone guest on its site, with and without the cost of making the vacancy, and hold at low temperature while few guests are paired. But where a vacancy costs less than the binding energy, most guests on these sites are paired in equilibrium, so the one with equilibrium vacancies counts from the pair, and equals the migration barrier. Clusters aren't allowed for. A guest that prefers another sort of site has to pay that difference too. A removed host atom goes to a reservoir at either of two limits. Each is where the host meets that pure element (face-centred cubic Ir; diamond-cubic Si) or, if that comes first, where the other element's vacancies cost nothing. Each method has its own limits, which are named as in r²SCAN. These are outer bounds, which ignore antisites, the host's other compounds and any that the guest would form. A relaxation volume is by how much the defect would swell the crystal at a fixed shape (which the bulk modulus also assumes), and directions are on the conventional cell's three axes.", "known_errors": "Against measurements, the main method's activation energies with equilibrium vacancies, taken at a pure element's chemical potential or midway between the two and not at these records' narrower limits, were 51% off on average (2.25 eV, and at worst 101% too high, for Mo in MoSi₂) for 10 cases in TiC, ZrC, NbC, NiAl, MoSi₂, TiSi₂, CoSi₂ and TiN, and 9 were too high. That misses our mark for the values. The other functionals erred alike. The cell's size and the search's limits explain a part. The rest, which wasn't tested, is probably that real samples are off stoichiometry, and diffuse by clusters of defects or along boundaries. So diffusion in a real film may be many decades faster. The barrier wasn't checked apart from the other terms. In tests, a final mesh 1.6 times as dense moved 9 barriers by 0.01 eV on average (0.4% of their size, and 0.03 eV at most), and 21 vacancies' formation energies by 0.03 eV on average (1.4% of their size, and 0.13 eV at most). Cells of twice the size moved 14 barriers by 0.09 eV on average (3.0% of their size, and 0.39 eV at most), and 12 vacancies' formation energies by 0.07 eV on average (2.3% of their size, and 0.29 eV at most). VASP in our DFT code's place moved 7 barriers by 0.01 eV on average (0.3% of their size, and 0.02 eV at most), and 4 vacancies' formation energies by 0.01 eV on average (0.3% of their size, and 0.02 eV at most). The search can miss a lower path or form. Of 53 routes that a test searched again, twice as hard and with other potentials, 4 ended with a saddle or a resting form over 0.1 eV lower, and 2 with one that much higher, by up to 23% of the barrier. Binding energies are less sure in proportion. The denser mesh moved 7 of them by 0.03 eV on average (9% of their size, and 0.06 eV at most), and the larger cells moved 10 by 0.04 eV (10%, and 0.14 eV at most).", "host": {"name": "IrSi", "structure": "MnP type", "space_group": "Pnma (62)", "r²SCAN lattice constants, Å": [5.54, 3.259, 6.265], "r²SCAN bulk modulus, GPa": 242, "supercell": "96 sites, at least 11.61 Å from their images", "formation energy, eV per atom": {"r²SCAN": -0.73, "PBEsol": -0.73, "RPBE": -0.66, "optB86b-vdW": -0.65}, "r²SCAN mean Bader charges, e": {"Ir": -1.32, "Si": 1.32}, "r²SCAN chemical potentials, in eV from the pure elements'": {"Ir-rich": {"Ir": 0.0, "Si": -1.46}, "Si-rich": {"Ir": -1.46, "Si": 0.0}}}, "values": {"migration barrier, eV": {"r²SCAN": 1.0, "PBEsol": 0.98, "RPBE": 0.94, "optB86b-vdW": 0.97}, "vacancy's formation energy, eV": {"against pure Si": {"PBEsol": 3.62, "RPBE": 3.24, "optB86b-vdW": 3.47}, "Ir-rich": {"PBEsol": 2.17, "RPBE": 1.91, "optB86b-vdW": 2.17}, "Si-rich": {"PBEsol": 3.62, "RPBE": 3.24, "optB86b-vdW": 3.47}}, "activation energy with equilibrium vacancies, eV": {"Ir-rich": {"PBEsol": 3.01, "RPBE": 2.62, "optB86b-vdW": 2.94}, "Si-rich": {"r²SCAN": 4.29, "PBEsol": 4.47, "RPBE": 3.94, "optB86b-vdW": 4.24}}, "binding energy of the lowest pair, eV": {"r²SCAN": 0.23, "PBEsol": 0.13, "RPBE": 0.24, "optB86b-vdW": 0.19}, "activation energy at a fixed concentration of vacancies, eV": {"r²SCAN": 0.77, "PBEsol": 0.84, "RPBE": 0.71, "optB86b-vdW": 0.77}, "r²SCAN binding energy of a pair 4.87 Å apart, partly with the quicker settings, eV": 0.03, "the path's highest hop that moves the guest": {"in which": "the guest moves 2.46 Å", "its top over the lowest pair, eV": {"r²SCAN": 0.57, "PBEsol": 0.53, "RPBE": 0.48, "optB86b-vdW": 0.52}}, "directions": "That barrier is for travel along [0 1 0] or any equivalent. A vacancy that goes further than 4.9 Å from the guest wasn't tried, and might open more directions at that barrier.", "migration barrier in all three dimensions (an upper bound), eV": {"r²SCAN": 1.76, "PBEsol": 1.72, "RPBE": 1.66, "optB86b-vdW": 1.66}}, "rates": {"about": "Each is log₁₀ of a rate in s⁻¹, as ν exp(−E/kT) with that functional's energy. ν is 8 THz, the frequency in a sine-shaped well of the limiting hop's r²SCAN height, length and mass. That leaves out the entropy and the number of equivalent hops, which can add two or more decades, and an error of 0.1 eV is 0.75 decades at 400 °C.", "one pair's passages over the highest saddle": {"100 °C": {"r²SCAN": -0.6, "PBEsol": -0.3, "RPBE": 0.2, "optB86b-vdW": -0.1}, "400 °C": {"r²SCAN": 5.4, "PBEsol": 5.6, "RPBE": 5.8, "optB86b-vdW": 5.7}, "800 °C": {"r²SCAN": 8.2, "PBEsol": 8.3, "RPBE": 8.5, "optB86b-vdW": 8.4}}}, "the lowest form, in r²SCAN": {"form": "The guest is on a site of Si, 0.15 Å from its centre. Empty site: Si (2.6 Å from the guest).", "guest's nearest atoms' distances, Å": {"Ir": [2.54, 2.56, 2.56, 2.59, 2.63, 2.76], "Si": [2.62, 2.95]}, "guest's Bader charge, e": 0.5, "guest's Bader volume, Å³": 11.7, "guest's moment, μB": 0.0, "relaxation volume, Å³": -2.1, "atoms around the guest (x y z from it, Å)": "Ir 1.87 0.13 -1.71; Ir -1.01 1.77 1.54; Ir -0.99 -1.62 1.73; Ir -0.93 0.19 -2.41; Si -1.94 1.62 -0.72; Ir 1.80 -1.62 1.02; Ir 1.80 1.86 0.96; Si -0.03 -2.95 -0.02; Si 0.05 3.32 0.03"}, "the highest saddle, in r²SCAN": {"on a hop in which": "an atom of Si moves 1.61 Å", "that atom's nearest atoms' distances, Å": {"Ir": [2.34, 2.37, 2.4, 2.41, 2.96], "Zn": [2.37], "Si": [2.9]}, "guest's nearest atoms' distances, Å": {"Si": [2.37, 3.01], "Ir": [2.46, 2.53, 2.57, 2.6, 2.63, 2.69]}, "guest's Bader charge, e": 0.45, "guest's Bader volume, Å³": 11.0, "guest's moment, μB": 0.0, "relaxation volume, Å³": 0.3, "atoms around the guest (x y z from it, Å)": "Si -2.24 0.65 -0.37; Ir 1.66 0.09 -1.81; Ir 1.58 -1.74 0.93; Ir -1.24 -1.59 1.59; Ir 1.58 1.86 0.90; Ir -1.25 1.73 1.53; Ir -1.18 0.10 -2.42; Si -0.26 -2.99 -0.11; Si -0.24 3.19 -0.11; Si 2.51 0.07 2.25"}, "path": {"about": "Energies here are r²SCAN's with the quicker settings, over form A, which is the lowest with the final ones. These hops can be repeated without end, and each round advances the guest by 1.63 Å along [0 1 0] on average.", "forms": {"A": {"energy, eV": 0.0, "form": "The guest is on a site of Si, 0.15 Å from its centre. Empty site: Si (2.6 Å from the guest)."}, "B": {"energy, eV": 0.78, "form": "The guest is on a site of Si, 0.26 Å from its centre. Empty or shared sites: Si (2.9 Å from the guest), Si (2.9 Å from the guest). An atom of Si lies off the sites, 2.34 Å from the guest."}}, "hops": [{"from": "A", "to": "B", "in which": "an atom of Si moves 1.61 Å", "top, eV": 0.98}, {"from": "B", "to": "A", "in which": "an atom of Si moves 1.61 Å", "top, eV": 0.98}, {"from": "A", "to": "A", "in which": "the guest moves 2.46 Å", "top, eV": 0.6}]}, "run_times": ["r²SCAN relaxation of the perfect supercell, in our DFT code (96 atoms): 40 s on 16 vCPUs (AMD EPYC).", "r²SCAN single points at the full cutoff, on the fine mesh with a search for lower electronic states, and on the coarse mesh, in our DFT code, 10 runs (95 to 96 atoms): 34 to 47 s each on one H100.", "single points in PBEsol, RPBE, optB86b-vdW, in our DFT code, 4 runs (95 to 96 atoms): 10 to 36 s each on one H100.", "relaxations of a reference crystal or molecule in each functional, in our DFT code, 8 runs (1 to 8 atoms): 8 to 105 s each on 8 vCPUs (AMD EPYC, Intel Xeon).", "a search for forms and paths with the learned potential PET-OMat-S 1.0, which only proposes structures (95 atoms): 998 s on 8 vCPUs (AMD EPYC).", "a stretch of the search for the lowest path, which is many r²SCAN relaxations and elastic bands, in our DFT code (95 atoms): 221 s on one H100.", "a search for single sites' forms with the learned potential PET-OMat-S 1.0, which only proposes structures, 2 runs (95 to 96 atoms): 43 to 325 s each on 4 vCPUs (AMD EPYC, Intel Xeon).", "r²SCAN relaxations of one site, in our DFT code, 2 runs (95 to 96 atoms): 69 to 155 s each on 8 vCPUs (AMD EPYC, AMD EPYC 9755)."]}